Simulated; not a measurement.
{"material": "amorphous SiO₂/largely crystalline HfO₂ with an oxide layer of 75% Sn and 25% Lu", "family": "dipole layers between amorphous silica and largely crystalline hafnia", "design": {"dopant": "Lu", "codopant": "Sn", "share": 75}, "added_cations_1e14_per_cm2": {"Lu": 1.81, "Sn": 5.44}, "method": "Learned potentials made this structure. NEP89 quenched the two films, and PET-MAD relaxed them, and then, with every mass set to 25 u, melted the middle of the stack at 5000 K, held it at 3200 K for 4.5 ps, cooled it to 1400 K in 9 ps and then to 100 K, and relaxed it. r²SCAN at 500 eV (PAW, Γ point, dipole correction) then relaxed it for up to 12 steps, towards 0.12 eV/Å. Atoms tagged 0 stayed where the potentials put them, and those tagged 2 moved as one body. The undoped stacks' and crystalline oxides' values were calculated beforehand in the DFT code, with the same PAW files. A threshold shift is the vacuum step of a blank, which is the same stack with a layer of HfO₂, less this stack's.", "check_against_measurements": "This method missed its check: for six elements, differences between mean shifts were 0.32 V off, where 0.25 was allowed and predicting no change gives 0.44. That supports a large change's direction, and not its size. The other quantities are unchecked. No measured shift was compared for Lu. No measured shift was compared for Sn.", "limits": "There is no silicon channel, gate metal or fixed charge, and the layer was put at the interface by hand. The potentials have no explicit long-range electrostatics. PET-MAD's energies favour large dipoles more than r²SCAN's do, so it probably exaggerates differences between layers. The slab's free faces can set its gap. The melt's height is fixed by an assumed volume for each oxide, which the added thickness mostly repeats.", "note": "This is one small glass. Its step scatters from glass to glass by 0.6 to 1.2 V, depending on the layer, so only the mean of many is a prediction. A state's shares are as the DFT code divides it among the atoms, and another division would give other shares.", "zero_of_the_shifts": "The blank only adds HfO₂ to HfO₂, which should shift nothing, yet its vacuum step lies 0.26 ± 0.05 V from that of the stack with no layer, for an unknown cause. So the zero of these shifts is unsure by about that much, and those from the blank were mostly more negative than the measured ones. This layer's mean shift is negative from the blank and positive from the stack with no layer, so the calculation doesn't show which way it moves a threshold.", "threshold_shift_of_all_cells_V": {"mean": -0.09, "standard_error": 0.071, "cells": 122, "mean_from_the_stack_with_no_layer": 0.162}, "r2SCAN": {"vacuum_step_hafnia_less_silica_eV": -1.661, "slab_gap_eV": 2.262, "highest_filled_state_shares": {"O": 0.89, "Si": 0.02, "Hf": 0.01, "Sn": 0.0, "Lu": 0.08}, "lowest_empty_state_shares": {"O": 0.56, "Si": 0.01, "Hf": 0.03, "Sn": 0.39, "Lu": 0.01}, "threshold_shift_V": 0.102, "largest_force_left_eV_per_angstrom": 0.415, "dopants": {"Lu": {"effective_coordination_number": 4.24, "oxygen_bond_angstrom": 2.14, "share_of_its_oxygens_on_Si": 0.75, "share_of_its_oxygens_on_Hf": 0.12}, "Sn": {"effective_coordination_number": 4.81, "oxygen_bond_angstrom": 2.023, "share_of_its_oxygens_on_Si": 0.25, "share_of_its_oxygens_on_Hf": 0.58}}, "Si_O_Si_bridges": 42, "oxygens_on_one_Si": 12, "O_O_bonds": 0}, "structure_from_the_learned_potentials": {"cell_angstrom": [10.5, 10.5, 29.0], "elements": "O O Si O O O O Si Si O O Si O O O Si O O Si Si Si O O Si O O O Si O O Si Si O O O O O Si Si O O O Si Si O O Si O O Si O O O O O O O O O Si O Si Si O O O O Si Si O O Si O Hf O Hf O Hf Hf O O Hf Hf O O O O Hf O O O O O O O Hf O Hf O Hf O Hf O O Hf O O Hf O O O Hf O Hf O O O O O Hf O O O Hf O O O O Hf Hf O Hf Hf Hf O O O Hf O O O O O Hf Sn O O Sn O Lu O Sn O O O O Sn Sn O O O Lu O O O Sn O", "tags": "01110100010100111001001000001100110001001010111011101010000110101111011111221112112122221122211211111212211122222222111112111212122112122221122211111111111111111111111", "positions_angstrom": [[2.293, 9.936, 7.11], [7.909, 0.59, 9.833], [4.525, 7.147, 12.196], [3.325, 4.324, 11.146], [10.026, 10.475, 7.316], [9.33, 8.469, 10.334], [7.614, 9.796, 6.007], [3.198, 8.731, 6.516], [0.568, 2.601, 8.584], [3.287, 0.75, 11.902], [9.346, 1.275, 5.219], [3.76, 10.002, 12.979], [1.461, 1.271, 8.591], [9.196, 4.045, 5.35], [5.409, 2.467, 11.674], [6.194, 6.096, 9.776], [5.799, 7.384, 16.98], [6.15, 9.936, 8.163], [1.002, 10.329, 8.01], [6.588, 3.584, 11.442], [3.392, 6.002, 7.392], [3.493, 7.612, 7.669], [6.67, 4.404, 12.828], [0.441, 7.893, 5.716], [5.853, 1.203, 6.201], [0.282, 7.858, 7.358], [1.754, 5.787, 7.459], [6.083, 5.442, 6.658], [7.464, 6.827, 10.431], [5.265, 0.259, 10.392], [0.398, 6.431, 8.168], [9.341, 2.633, 6.14], [6.26, 4.52, 10.169], [3.648, 2.319, 9.703], [2.081, 8.043, 5.444], [0.166, 2.857, 7.042], [4.703, 9.292, 6.034], [3.109, 3.861, 9.607], [6.062, 10.117, 6.546], [10.09, 9.16, 5.135], [1.778, 3.99, 13.278], [6.029, 2.026, 8.662], [3.223, 4.473, 12.809], [9.2, 10.286, 5.911], [1.024, 9.433, 9.347], [1.528, 3.757, 9.216], [0.432, 8.31, 10.347], [9.614, 5.577, 7.572], [9.939, 1.09, 11.504], [4.37, 1.509, 10.89], [9.689, 2.538, 9.381], [6.267, 6.156, 8.101], [3.531, 6.078, 12.896], [4.55, 5.86, 6.191], [0.985, 8.672, 11.789], [10.116, 6.56, 5.204], [7.469, 5.895, 5.885], [5.995, 3.833, 6.662], [8.076, 2.392, 7.119], [6.406, 0.55, 9.29], [0.27, 1.052, 14.268], [9.087, 5.544, 5.996], [8.887, 1.714, 10.514], [3.85, 4.76, 8.362], [8.084, 6.566, 14.876], [0.175, 6.413, 14.779], [4.942, 6.744, 10.644], [9.328, 6.047, 13.896], [6.465, 2.39, 7.144], [7.954, 2.794, 11.247], [0.655, 6.783, 9.713], [8.352, 7.77, 11.4], [6.358, 4.626, 20.166], [8.088, 0.853, 19.748], [4.574, 0.578, 21.856], [8.066, 1.839, 23.435], [4.594, 4.514, 18.267], [1.269, 6.294, 19.797], [0.955, 5.732, 16.485], [6.312, 2.99, 23.864], [7.988, 4.94, 18.111], [7.234, 6.148, 16.547], [9.812, 4.425, 22.332], [6.349, 4.342, 16.177], [4.574, 5.827, 21.85], [9.819, 0.549, 23.809], [1.063, 0.583, 21.851], [4.568, 7.087, 23.432], [7.634, 9.024, 12.138], [6.389, 2.003, 19.882], [9.822, 8.24, 23.862], [8.07, 8.555, 22.048], [4.571, 8.554, 22.043], [6.39, 9.918, 20.196], [9.808, 1.942, 19.864], [4.567, 1.84, 23.435], [4.908, 2.02, 17.814], [4.578, 5.795, 19.764], [2.448, 1.802, 16.152], [3.02, 3.027, 17.577], [6.263, 7.117, 19.709], [1.064, 1.84, 23.433], [7.452, 9.453, 15.434], [1.063, 3.307, 22.042], [1.065, 7.09, 23.428], [2.912, 10.048, 20.2], [3.076, 2.042, 19.597], [6.311, 3.409, 18.363], [6.323, 0.549, 23.806], [4.566, 3.301, 22.04], [2.816, 5.798, 23.794], [9.819, 9.677, 22.335], [8.062, 5.833, 21.851], [2.815, 4.42, 22.329], [8.064, 3.306, 22.044], [1.058, 5.83, 21.848], [5.16, 10.33, 13.683], [2.774, 4.872, 20.277], [8.276, 7.582, 18.005], [8.204, 6.141, 19.797], [3.112, 7.225, 19.342], [2.816, 8.237, 23.86], [4.642, 9.724, 18.278], [4.689, 0.791, 19.65], [1.1, 2.551, 18.282], [6.317, 5.798, 23.808], [9.538, 4.576, 20.207], [6.316, 8.239, 23.865], [2.736, 8.956, 18.326], [6.322, 9.673, 22.337], [8.074, 0.582, 21.853], [1.258, 1.148, 19.803], [9.834, 3.51, 18.407], [6.315, 4.424, 22.334], [7.655, 10.22, 18.018], [9.814, 2.991, 23.862], [2.816, 0.548, 23.802], [8.068, 7.087, 23.436], [2.815, 2.989, 23.86], [0.658, 5.113, 18.412], [9.481, 9.837, 20.088], [1.068, 8.557, 22.038], [9.813, 5.799, 23.804], [2.819, 9.673, 22.335], [6.103, 3.424, 14.426], [5.751, 7.284, 13.274], [10.258, 4.071, 16.363], [8.12, 0.654, 16.235], [2.491, 9.243, 16.426], [0.244, 3.243, 14.379], [2.449, 10.072, 13.907], [1.437, 0.177, 15.641], [3.848, 8.631, 12.131], [7.296, 1.883, 14.887], [9.279, 4.466, 13.672], [2.554, 4.683, 16.474], [9.909, 8.832, 18.357], [6.378, 8.674, 18.424], [4.228, 3.638, 13.842], [9.93, 7.232, 19.954], [0.983, 7.545, 17.869], [1.013, 0.159, 12.318], [9.137, 6.879, 12.51], [9.957, 10.256, 16.628], [1.074, 10.113, 18.561], [6.602, 8.975, 13.775], [8.153, 2.222, 17.808]]}, "structure_after_r2SCAN": {"cell_angstrom": [10.5, 10.5, 29.0], "elements": "O O Si O O O O Si Si O O Si O O O Si O O Si Si Si O O Si O O O Si O O Si Si O O O O O Si Si O O O Si Si O O Si O O Si O O O O O O O O O Si O Si Si O O O O Si Si O O Si O Hf O Hf O Hf Hf O O Hf Hf O O O O Hf O O O O O O O Hf O Hf O Hf O Hf O O Hf O O Hf O O O Hf O Hf O O O O O Hf O O O Hf O O O O Hf Hf O Hf Hf Hf O O O Hf O O O O O Hf Sn O O Sn O Lu O Sn O O O O Sn Sn O O O Lu O O O Sn O", "tags": "01110100010100111001001000001100110001001010111011101010000110101111011111221112112122221122211211111212211122222222111112111212122112122221122211111111111111111111111", "positions_angstrom": [[2.293, 9.936, 7.11], [7.861, 0.702, 9.988], [4.197, 7.128, 12.061], [3.193, 4.242, 11.114], [10.026, 10.475, 7.316], [9.14, 8.482, 10.08], [7.614, 9.796, 6.007], [3.198, 8.731, 6.516], [0.568, 2.601, 8.584], [3.127, 0.75, 11.704], [9.346, 1.275, 5.219], [3.521, 9.997, 12.797], [1.461, 1.271, 8.591], [9.196, 4.045, 5.35], [5.328, 2.423, 11.62], [5.945, 6.128, 9.72], [5.562, 7.44, 16.598], [6.15, 9.936, 8.163], [1.002, 10.329, 8.01], [6.346, 3.682, 11.341], [3.392, 6.002, 7.392], [3.493, 7.612, 7.669], [6.304, 4.503, 12.72], [0.441, 7.893, 5.716], [5.853, 1.203, 6.201], [0.282, 7.858, 7.358], [1.754, 5.787, 7.459], [6.083, 5.442, 6.658], [7.185, 6.876, 10.373], [5.205, 0.233, 10.34], [0.398, 6.431, 8.168], [9.341, 2.633, 6.14], [5.917, 4.558, 10.081], [3.652, 2.324, 9.583], [2.081, 8.043, 5.444], [0.166, 2.857, 7.042], [4.703, 9.292, 6.034], [3.087, 3.849, 9.554], [6.062, 10.117, 6.546], [10.09, 9.16, 5.135], [1.434, 3.989, 13.122], [6.029, 2.026, 8.662], [2.926, 4.436, 12.732], [9.2, 10.286, 5.911], [0.951, 9.469, 9.371], [1.504, 3.772, 9.183], [0.234, 8.336, 10.274], [9.614, 5.577, 7.572], [9.724, 1.643, 11.826], [4.29, 1.482, 10.793], [9.709, 2.496, 9.401], [6.267, 6.156, 8.101], [3.228, 6.047, 12.794], [4.55, 5.86, 6.191], [0.611, 8.776, 11.749], [10.116, 6.56, 5.204], [7.469, 5.895, 5.885], [5.995, 3.833, 6.662], [8.076, 2.392, 7.119], [6.399, 0.556, 9.304], [-0.02, 0.977, 14.187], [9.087, 5.544, 5.996], [8.761, 1.945, 10.571], [3.85, 4.76, 8.362], [7.782, 6.824, 14.524], [-0.119, 6.564, 14.513], [4.638, 6.759, 10.508], [9.06, 6.224, 13.626], [6.465, 2.39, 7.144], [7.801, 3.123, 11.042], [0.579, 6.813, 9.719], [8.132, 7.868, 11.176], [6.178, 4.687, 19.793], [7.89, 0.902, 19.371], [4.366, 0.641, 21.468], [7.858, 1.903, 23.047], [4.427, 4.553, 17.914], [1.023, 6.283, 19.382], [0.768, 5.589, 16.014], [6.104, 3.054, 23.476], [7.803, 4.999, 17.724], [7.004, 6.232, 16.189], [9.604, 4.488, 21.945], [6.155, 4.393, 15.859], [4.365, 5.89, 21.463], [9.611, 0.612, 23.421], [0.855, 0.646, 21.464], [4.36, 7.15, 23.044], [7.397, 9.1, 11.921], [6.211, 2.052, 19.529], [9.614, 8.303, 23.474], [7.861, 8.619, 21.661], [4.363, 8.617, 21.656], [6.185, 9.951, 19.83], [9.606, 1.994, 19.47], [4.359, 1.903, 23.047], [4.772, 2.06, 17.461], [4.36, 5.845, 19.387], [2.39, 1.604, 16.03], [2.869, 3.033, 17.25], [6.04, 7.157, 19.303], [0.856, 1.903, 23.046], [7.236, 9.509, 15.157], [0.855, 3.37, 21.654], [0.857, 7.154, 23.041], [2.69, 10.089, 19.825], [2.9, 2.075, 19.251], [6.137, 3.469, 18.015], [6.115, 0.612, 23.419], [4.358, 3.364, 21.652], [2.607, 5.861, 23.406], [9.611, 9.74, 21.948], [7.854, 5.896, 21.464], [2.606, 4.484, 21.942], [7.855, 3.369, 21.656], [0.85, 5.894, 21.461], [4.929, 10.277, 13.49], [2.542, 4.89, 19.865], [8.05, 7.645, 17.658], [7.994, 6.186, 19.417], [2.898, 7.241, 18.994], [2.608, 8.301, 23.472], [4.431, 9.763, 17.908], [4.507, 0.84, 19.268], [0.929, 2.643, 17.954], [6.109, 5.861, 23.42], [9.387, 4.646, 19.816], [6.108, 8.302, 23.478], [2.55, 8.96, 17.964], [6.114, 9.736, 21.95], [7.866, 0.645, 21.466], [1.067, 1.189, 19.418], [9.64, 3.525, 18.002], [6.107, 4.488, 21.947], [7.354, 10.324, 17.664], [9.606, 3.054, 23.474], [2.608, 0.611, 23.415], [7.86, 7.15, 23.048], [2.607, 3.052, 23.472], [0.348, 5.19, 17.929], [9.326, 9.902, 19.695], [0.86, 8.62, 21.65], [9.605, 5.862, 23.416], [2.611, 9.736, 21.947], [5.801, 3.342, 14.214], [5.442, 7.277, 13.098], [10.087, 3.954, 15.878], [7.955, 0.678, 15.902], [2.287, 9.111, 16.053], [-0.336, 3.139, 13.754], [2.199, 10.187, 13.687], [1.218, 0.135, 15.487], [3.496, 8.6, 11.986], [7.23, 1.963, 14.537], [8.874, 4.666, 13.398], [2.431, 4.655, 16.134], [9.738, 8.83, 18.015], [6.161, 8.732, 18.041], [3.899, 3.542, 13.736], [9.711, 7.284, 19.603], [0.804, 7.583, 17.583], [0.77, 0.253, 12.189], [8.992, 7.01, 12.226], [9.697, 10.173, 16.359], [0.925, 10.213, 18.101], [6.375, 8.915, 13.564], [7.978, 2.262, 17.418]]}, "run_times": ["melt and quench of 2 cells with the learned potential PET-MAD, 64 runs (167 atoms): 2,305 to 6,877 s each on 4 vCPUs (AMD EPYC, Intel Xeon).", "r²SCAN relaxation, 128 runs (167 atoms): 154 to 1,148 s each on 16 vCPUs (AMD EPYC, Intel Xeon).", "HSE06 single point, 4 runs (167 atoms): 559 to 958 s each on 16 vCPUs (AMD EPYC, Intel Xeon)."]}